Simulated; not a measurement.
{"formula": "HgCd2S3", "space_group": "Cc", "property": "point defect", "of": {"defect": "Er on Hg's site"}, "method": {"name": "HSE06 supercell at one k-point, with the atoms held where r²SCAN+rVV10 left them after a search in PBEsol, and corrected for its size, with the 4f electrons of Er held in the core, as many as Er³⁺ has", "program": "VASP 6.6.1, with our DFT code for the band gap and the permittivities, and pydefect 0.10.1 for the correction", "known_error": "This sort of defect wasn't checked systematically, but donors' levels deeper than 0.1 eV were 0.3 eV from measured ones on average, and anion vacancies' 0.5 eV; any level at which the 4f shell of Er gains or loses an electron is missing, and so is any charge that needs one."}, "notes": ["Charges from +1 to −1 were calculated, in a supercell of 48 atoms whose images lie 11.0 Å apart. There, at one mean-value k-point, away from Γ, VASP relaxed eight defect structures with PBEsol, and then, with r²SCAN+rVV10, the best at each charge that the defect held. A relaxation stops, often at its first step in the second functional, once it is predicted to gain under 4 meV more in the first or 8 meV in the second, and that gain is counted. One that runs out of steps may have up to 50 meV left. The size correction (after Kumagai and Oba) uses a static permittivity of 11.8 to 12.6 by axis.", "Only the nearest neighbours are listed, so longer bonds may be left out.", "A shallow level's depth isn't the hybrid's own, since the model takes its mass and permittivity from the study in r²SCAN.", "The remaining notes are on the crystal's structure and ground state.", "Without spin–orbit coupling, a narrow gap in r²SCAN+rVV10 of a compound of Sb, Te, Hg or Tl can be too wide as well as too narrow."], "caution": "Some of these results are doubtful; see the notes after them.", "structure": {"cell": {"a": 7.182, "b": 12.436, "c": 7.188, "beta": 109.53}, "sites": [["Hg", "4a", 0, 0.0841, 0], ["Cd", "4a", 0.0001, 0.25, 0.5002], ["Cd", "4a", 0.4985, 0.0829, 0.5002], ["S", "4a", 0.3729, 0.4159, 0.123], ["S", "4a", 0.3739, 0.2483, 0.6266], ["S", "4a", 0.3774, 0.0837, 0.1266]], "relaxed_in": "r²SCAN+rVV10", "starting_structure": "a calculated one from the Alexandria database"}, "values": {"host_band_gap_eV": 1.52, "stable_charges": [1, 0], "transition_levels": [{"charges": "+1/0", "above_valence_band_eV": 1.51, "below_conduction_band_eV": 0.01, "kind": "shallow donor"}]}, "ground_state": {"method": "r²SCAN+rVV10", "program": "our DFT code", "energy_above_hull_meV_per_atom": 18, "magnetic_order": "none"}, "notes_on_the_results": {"notes": ["VASP then ran HSE06 on two of the defect's structures and on the perfect cell, with the atoms held. Those are the states that were stable in r²SCAN or might become so, and the hybrid hasn't tested any other charge. The valence-band top is the perfect cell's highest level, moved by r²SCAN's step from its k-point to the true top, and the gap of 1.5 eV is HSE06's by our DFT code. These values leave out spin–orbit coupling, which hardly changes the ground state's gap.", "As the Fermi level rises through the gap, the defect's charge goes from +1 to 0. (+1/0) is shallow: no deeper state of its electron was found, and a hydrogen-like model with a calculated band mass of 0.12 free-electron masses binds it by roughly 0.012 eV. No negative state was found to be stable in the gap.", "Counting from the valence-band top, the study from r²SCAN+rVV10's energies, in the same gap, has (+1/0) shallow, about 0.012 eV from the conduction-band bottom by a hydrogen-like model.", "At a charge of +1, it has 4 S at 2.58 Å, where Hg had 4 S at 2.56 Å.", "In HSE06 some of the charge is in a band at a charge of 0, so that state is left out.", "The 4f electrons of Er are held in the core, so any band edge, level or trapping that they would bring is left out. At a charge of −1 the extra electrons spread widely from each of the search's usual starting structures that settled in PBEsol, whose conduction band lies too low. So three distorted starting structures were relaxed again at a k-point where that band lies 0.66 eV higher. The lowest structure that kept those electrons localised was relaxed in r²SCAN+rVV10 at the usual k-point, and kept them there too.", "These further numbers aren't settled. A state at a charge of 0 isn't counted, since some of the charge is in a band. If it is counted, then by HSE06's own states, at +1 and 0, (+1/0) lies 0.70 eV inside the conduction band. The energy of so spread an electron depends on the cell. At its one k-point, the perfect crystal's lowest empty level lies 0.93 eV above the conduction-band bottom, and the electron gains up to 0.11 eV by exchange with itself."]}, "run_times": {"this_property": ["Our DFT code, r²SCAN single point, 2 runs (12 atoms): 10 s (32 k-points) and 32 s (135 k-points) on 4 vCPUs (AMD EPYC).", "Our DFT code, r²SCAN single point with band energies (12 atoms, 84 k-points, bands at 150 k-points): 22 s on 16 vCPUs (AMD EPYC).", "Our DFT code, r²SCAN single point with band energies, 2 runs (12 atoms): 18 s (4×4×4 k-mesh, bands at 4 k-points) and 33 s (84 k-points, bands at 5 k-points) on 4 vCPUs (AMD EPYC).", "Our DFT code, HSE06 single point (12 atoms, 63 k-points): 2.4 min on 16 vCPUs (AMD EPYC).", "Our DFT code, r²SCAN DFPT Γ-point phonons, permittivity and Born charges with their ground state (12 atoms, 84 k-points, 288-point k-mesh for the density and further k-points of its own for the field's response): 5.0 min on 16 vCPUs (AMD EPYC).", "pydefect, finite-size charge corrections, 9 runs: 2 to 3 s each on 4 vCPUs, summing to 22 s.", "Its runs, timed or not, include those on the perfect crystal, and the semilocal search for the defect's structures."]}}